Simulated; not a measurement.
{"formula": "MgGa2S4", "space_group": "C2/c", "property": "the electronic permittivity and Born charges in a chosen functional, on the same structure", "method": {"name": "the electrons' response, starting from the crystal as relaxed in r²SCAN", "program": "our DFT code", "settings": {"functional": "pbesol"}, "run_in": "PBEsol", "as_run": ["Our DFT code calculated the response to a field by perturbation theory in PBEsol, on the structure from r²SCAN."], "by_quantity": ["birefringence: PBEsol, on the structure from r²SCAN, of the electrons alone, at long wavelengths; in size", "electronic permittivity: PBEsol, on the structure from r²SCAN", "refractive index: PBEsol, on the structure from r²SCAN, of the electrons alone, at long wavelengths"], "in_general": "Perturbation theory in the chosen functional, with no U, gives the electrons' response to a uniform field, with local fields and exchange and correlation. The structure and magnetic order stay the ground state's, so a difference between functionals is the electrons' alone. Against about 20 crystals' measurements, the mean permittivity in PBEsol was typically 10% high, in r²SCAN 4% high and in HSE06 2% off, more at narrow gaps. Our DFT code, or in a repeat VASP, gives the permittivity and the Born charges, and our own scripts impose the crystal's symmetry and the charges' sum rule, and take square roots for the indices."}, "notes": ["Our DFT code calculated the response to a field by perturbation theory in PBEsol, on the structure from r²SCAN."], "values": {"electronic_permittivity_in_PBEsol": 5.76, "refractive_index_in_PBEsol": 2.4, "birefringence_in_PBEsol": 0.091}, "structure": {"cell": {"a": 12.861, "b": 22.63, "c": 6.411, "beta": 108.52}, "sites": [["Mg", "4e", 0, 0.044, 0.25], ["Mg", "4e", 0, 0.2188, 0.25], ["Mg", "4e", 0, 0.8699, 0.25], ["Ga", "8f", 0.1859, 0.2996, 0.8546], ["Ga", "8f", 0.2107, 0.3748, 0.3838], ["Ga", "8f", 0.215, 0.4597, 0.8849], ["S", "8f", 0.1061, 0.0442, 0.9802], ["S", "8f", 0.1078, 0.1325, 0.4803], ["S", "8f", 0.117, 0.3025, 0.4894], ["S", "8f", 0.1281, 0.217, 0.9959], ["S", "8f", 0.13, 0.3821, 0.0029], ["S", "8f", 0.1384, 0.4594, 0.5022]], "relaxed_in": "r²SCAN", "starting_structure": "a calculated one from the Materials Project"}, "notes_on_the_results": {"notes": ["Electronic permittivity ε∞, with the ions held: 5.79 along b, and from 5.53 to 5.96 in the plane of a and c, with a mean of 5.76. Well below the gap and above the vibrations, the mean gives a refractive index of 2.400, and the birefringence is 0.091.", "Born charges in e, as means over directions, with their range over an element's sites: Mg +2.21 to +2.60, Ga +2.45 to +2.56, S −1.91 to −1.79."]}, "run_times": {"this_calculation": ["Our DFT code, PBEsol single point (42 atoms, 20 k-points): 33 s on 4 vCPUs (Intel Xeon).", "Our DFT code, PBEsol DFPT permittivity and Born charges with their ground state (42 atoms, 20 k-points, 20-point k-mesh for the density and further k-points of its own for the field's response): 2.8 min on 16 vCPUs (AMD EPYC).", "Together these used 47 vCPU-minutes."]}}